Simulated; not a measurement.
{"material": "amorphous SiO₂/largely crystalline HfO₂ with an oxide layer of 75% Ge and 25% B", "family": "dipole layers between amorphous silica and largely crystalline hafnia", "design": {"dopant": "Ge", "codopant": "B", "share": 25}, "added_cations_1e14_per_cm2": {"B": 1.81, "Ge": 5.44}, "method": "Learned potentials made this structure. NEP89 quenched the two films, and PET-MAD relaxed them, and then, with every mass set to 25 u, melted the middle of the stack at 5000 K, held it at 3200 K for 4.5 ps, cooled it to 1400 K in 9 ps and then to 100 K, and relaxed it. r²SCAN at 500 eV (PAW, Γ point, dipole correction) then relaxed it for up to 12 steps, towards 0.12 eV/Å. Atoms tagged 0 stayed where the potentials put them, and those tagged 2 moved as one body. The undoped stacks' and crystalline oxides' values were calculated beforehand in the DFT code, with the same PAW files. A threshold shift is the vacuum step of a blank, which is the same stack with a layer of HfO₂, less this stack's.", "check_against_measurements": "This method missed its check: for six elements, differences between mean shifts were 0.32 V off, where 0.25 was allowed and predicting no change gives 0.44. That supports a large change's direction, and not its size. The other quantities are unchecked. No measured shift was compared for B. No measured shift was compared for Ge.", "limits": "There is no silicon channel, gate metal or fixed charge, and the layer was put at the interface by hand. The potentials have no explicit long-range electrostatics. PET-MAD's energies favour large dipoles more than r²SCAN's do, so it probably exaggerates differences between layers. The slab's free faces can set its gap. The melt's height is fixed by an assumed volume for each oxide, which the added thickness mostly repeats.", "note": "This is one small glass. Its step scatters from glass to glass by 0.6 to 1.2 V, depending on the layer, so only the mean of many is a prediction. A state's shares are as the DFT code divides it among the atoms, and another division would give other shares.", "zero_of_the_shifts": "The blank only adds HfO₂ to HfO₂, which should shift nothing, yet its vacuum step lies 0.26 ± 0.05 V from that of the stack with no layer, for an unknown cause. So the zero of these shifts is unsure by about that much, and those from the blank were mostly more negative than the measured ones. This layer's mean shift is negative from the blank and positive from the stack with no layer, so the calculation doesn't show which way it moves a threshold.", "threshold_shift_of_all_cells_V": {"mean": -0.161, "standard_error": 0.087, "cells": 124, "mean_from_the_stack_with_no_layer": 0.099}, "r2SCAN": {"vacuum_step_hafnia_less_silica_eV": -1.641, "slab_gap_eV": 4.084, "highest_filled_state_shares": {"O": 0.95, "Si": 0.0, "Hf": 0.03, "Ge": 0.02, "B": 0.0}, "lowest_empty_state_shares": {"O": 0.4, "Si": 0.0, "Hf": 0.58, "Ge": 0.02, "B": 0.0}, "threshold_shift_V": 0.47, "largest_force_left_eV_per_angstrom": 0.092, "dopants": {"B": {"effective_coordination_number": 2.99, "oxygen_bond_angstrom": 1.376, "share_of_its_oxygens_on_Si": 0.33, "share_of_its_oxygens_on_Hf": 0.17}, "Ge": {"effective_coordination_number": 4.1, "oxygen_bond_angstrom": 1.768, "share_of_its_oxygens_on_Si": 0.14, "share_of_its_oxygens_on_Hf": 0.59}}, "Si_O_Si_bridges": 43, "oxygens_on_one_Si": 10, "O_O_bonds": 0}, "structure_from_the_learned_potentials": {"cell_angstrom": [10.5, 10.5, 29.0], "elements": "O O O O O Si Si O O O O O O O Si O O Si O O O Si Si Si Si O O Si O O O Si O Si O O O O O O O Si O O O Si O Si O O Si Si O O Si O Si O O Si Si O O O Si O Si O O Si O Si Hf Hf Hf Hf Hf O O O O Hf O O Hf O Hf Hf Hf O O O O Hf O Hf O O O O O O O O O O O O O O O Hf Hf O Hf O Hf O O O Hf O Hf O O O O Hf O Hf O Hf Hf Hf O O O O O O O O O Hf O Ge Ge Ge O O B B O O O Ge O O O O Ge O Ge O O O O", "tags": "11101111001111100001111010001011000001101101100001000001001011000110000121212121212221212211122211122221221121121221221211112211111121221221221111111111111111111111111", "positions_angstrom": [[0.695, 9.71, 12.44], [2.44, 7.49, 10.365], [2.305, 4.768, 10.007], [6.349, 4.383, 5.772], [7.069, 8.893, 9.411], [3.297, 7.328, 11.744], [2.112, 4.668, 11.613], [4.871, 7.299, 11.408], [3.03, 7.819, 6.124], [0.044, 4.913, 8.502], [10.196, 0.37, 9.867], [5.966, 5.001, 11.468], [1.447, 2.16, 10.391], [6.353, 2.786, 10.176], [2.252, 9.945, 12.05], [4.617, 9.996, 6.293], [5.6, 1.878, 5.778], [1.66, 4.864, 8.559], [2.139, 3.711, 7.526], [2.704, 5.97, 12.386], [7.518, 7.269, 11.407], [2.881, 2.051, 11.177], [2.455, 8.776, 9.397], [7.954, 4.515, 6.036], [6.166, 6.474, 10.895], [3.749, 8.804, 8.473], [10.024, 2.492, 7.458], [2.183, 3.877, 5.905], [3.953, 1.946, 9.975], [4.959, 3.397, 7.851], [8.314, 9.786, 11.772], [6.466, 3.47, 11.672], [3.728, 3.622, 5.476], [8.817, 10.15, 6.172], [9.662, 0.844, 5.441], [1.021, 2.878, 5.31], [1.15, 9.013, 8.471], [6.408, 6.338, 19.34], [6.294, 6.445, 9.268], [2.187, 6.271, 7.963], [2.522, 3.166, 16.187], [3.562, 1.894, 16.071], [5.723, 0.973, 8.251], [9.54, 8.396, 9.914], [2.464, 10.006, 10.433], [6.803, 7.678, 8.323], [1.872, 5.429, 5.497], [10.202, 9.527, 8.955], [5.679, 7.827, 7.154], [2.924, 0.408, 15.982], [5.149, 3.364, 6.224], [10.038, 2.383, 5.83], [9.385, 9.998, 7.674], [8.171, 4.303, 7.652], [5.798, 0.552, 6.669], [2.836, 0.922, 12.369], [9.48, 3.697, 8.4], [8.848, 3.365, 5.29], [0.576, 4.339, 11.919], [4.233, 8.568, 6.959], [8.105, 8.603, 10.673], [9.399, 2.96, 9.833], [7.244, 10.468, 6.289], [8.555, 5.945, 5.52], [9.135, 7.288, 6.239], [3.047, 3.418, 12.034], [5.251, 2.307, 9.073], [8.223, 7.359, 7.598], [0.26, 7.228, 6.417], [1.817, 6.752, 6.452], [8.934, 8.699, 5.437], [10.381, 1.841, 10.476], [0.957, 1.346, 23.274], [2.409, 3.129, 18.36], [3.552, 3.097, 22.189], [10.307, 8.276, 19.653], [8.8, 6.596, 22.166], [3.408, 5.067, 18.302], [2.435, 4.845, 21.893], [6.248, 3.255, 19.645], [7.68, 4.847, 21.881], [9.652, 3.917, 13.192], [4.923, 3.101, 23.662], [7.365, 10.091, 23.699], [6.217, 1.345, 23.285], [9.086, 10.134, 20.057], [3.553, 6.598, 22.186], [0.815, 4.733, 15.823], [8.798, 10.096, 22.165], [2.109, 3.094, 23.71], [5.261, 6.529, 16.032], [3.002, 8.258, 18.05], [8.697, 8.205, 18.457], [6.217, 4.846, 23.282], [10.167, 3.096, 23.641], [0.961, 4.844, 23.276], [10.24, 5.674, 14.059], [7.694, 5.357, 14.613], [8.611, 4.864, 18.346], [4.962, 1.353, 21.704], [4.962, 8.347, 21.702], [7.366, 6.596, 23.697], [2.108, 6.597, 23.703], [3.753, 10.217, 19.913], [7.681, 8.346, 21.878], [10.209, 1.35, 21.684], [2.118, 6.24, 16.248], [9.04, 3.043, 20.009], [10.21, 8.35, 21.686], [0.959, 9.807, 19.264], [5.706, 8.329, 17.642], [6.219, 8.344, 23.281], [7.666, 2.996, 18.265], [7.365, 3.098, 23.699], [0.961, 8.347, 23.273], [3.928, 6.696, 20.121], [3.55, 10.1, 22.185], [4.921, 10.1, 23.657], [1.026, 6.624, 19.078], [2.106, 10.097, 23.706], [1.873, 9.975, 17.372], [9.129, 6.477, 20.096], [5.093, 1.344, 19.487], [5.186, 4.315, 14.384], [10.168, 6.598, 23.64], [4.921, 6.598, 23.662], [3.772, 3.065, 20.016], [4.752, 8.495, 19.457], [7.939, 3.543, 12.276], [4.984, 4.922, 19.647], [9.044, 1.367, 18.12], [10.297, 4.698, 19.545], [8.798, 3.097, 22.166], [10.468, 1.299, 19.55], [2.434, 1.349, 21.891], [10.21, 4.845, 21.688], [6.534, 1.291, 18.065], [2.436, 8.35, 21.892], [4.96, 4.851, 21.703], [1.065, 3.077, 19.939], [10.165, 10.102, 23.639], [7.681, 1.346, 21.887], [0.738, 4.227, 17.779], [7.762, 10.178, 18.364], [8.918, 8.088, 14.546], [7.977, 6.528, 18.531], [2.43, 6.56, 17.906], [9.003, 6.451, 15.114], [6.221, 9.95, 19.696], [7.892, 9.871, 16.432], [6.064, 7.309, 16.826], [5.11, 3.002, 13.998], [9.925, 1.706, 12.056], [10.38, 3.218, 14.842], [1.419, 1.353, 18.07], [9.272, 9.522, 15.494], [3.046, 8.663, 12.646], [4.634, 2.053, 14.873], [0.276, 9.407, 16.423], [9.356, 0.283, 14.285], [6.21, 5.067, 15.573], [6.53, 3.972, 16.895], [9.665, 0.03, 12.615], [4.06, 1.928, 17.7], [9.908, 6.061, 16.529], [7.378, 6.812, 16.836], [5.541, 2.637, 12.744]]}, "structure_after_r2SCAN": {"cell_angstrom": [10.5, 10.5, 29.0], "elements": "O O O O O Si Si O O O O O O O Si O O Si O O O Si Si Si Si O O Si O O O Si O Si O O O O O O O Si O O O Si O Si O O Si Si O O Si O Si O O Si Si O O O Si O Si O O Si O Si Hf Hf Hf Hf Hf O O O O Hf O O Hf O Hf Hf Hf O O O O Hf O Hf O O O O O O O O O O O O O O O Hf Hf O Hf O Hf O O O Hf O Hf O O O O Hf O Hf O Hf Hf Hf O O O O O O O O O Hf O Ge Ge Ge O O B B O O O Ge O O O O Ge O Ge O O O O", "tags": "11101111001111100001111010001011000001101101100001000001001011000110000121212121212221212211122211122221221121121221221211112211111121221221221111111111111111111111111", "positions_angstrom": [[0.637, 9.742, 12.465], [2.446, 7.502, 10.367], [2.348, 4.779, 9.984], [6.349, 4.383, 5.772], [7.068, 8.904, 9.396], [3.304, 7.367, 11.747], [2.154, 4.701, 11.588], [4.879, 7.386, 11.41], [3.03, 7.819, 6.124], [0.044, 4.913, 8.502], [10.183, 0.369, 9.856], [5.889, 5.043, 11.464], [1.407, 2.194, 10.351], [6.232, 2.783, 10.235], [2.193, 9.958, 12.055], [4.617, 9.996, 6.293], [5.6, 1.878, 5.778], [1.66, 4.864, 8.559], [2.139, 3.711, 7.526], [2.756, 5.986, 12.37], [7.517, 7.282, 11.398], [2.835, 2.046, 11.135], [2.453, 8.782, 9.396], [7.954, 4.515, 6.036], [6.145, 6.512, 10.904], [3.749, 8.804, 8.473], [10.024, 2.492, 7.458], [2.183, 3.877, 5.905], [3.884, 1.901, 9.919], [4.959, 3.397, 7.851], [8.281, 9.827, 11.735], [6.318, 3.501, 11.714], [3.728, 3.622, 5.476], [8.817, 10.15, 6.172], [9.662, 0.844, 5.441], [1.021, 2.878, 5.31], [1.15, 9.013, 8.471], [5.797, 6.703, 19.265], [6.279, 6.462, 9.277], [2.187, 6.271, 7.963], [2.033, 3.459, 16.109], [3.034, 2.161, 15.989], [5.723, 0.973, 8.251], [9.541, 8.402, 9.922], [2.416, 10.007, 10.44], [6.803, 7.678, 8.323], [1.872, 5.429, 5.497], [10.202, 9.527, 8.955], [5.679, 7.827, 7.154], [2.348, 0.692, 15.925], [5.149, 3.364, 6.224], [10.038, 2.383, 5.83], [9.385, 9.998, 7.674], [8.171, 4.303, 7.652], [5.798, 0.552, 6.669], [2.762, 0.944, 12.347], [9.48, 3.697, 8.4], [8.848, 3.365, 5.29], [0.619, 4.416, 11.9], [4.233, 8.568, 6.959], [8.097, 8.617, 10.661], [9.368, 2.974, 9.84], [7.244, 10.468, 6.289], [8.555, 5.945, 5.52], [9.135, 7.288, 6.239], [3.041, 3.411, 11.988], [5.206, 2.296, 9.069], [8.223, 7.359, 7.598], [0.26, 7.228, 6.417], [1.817, 6.752, 6.452], [8.934, 8.699, 5.437], [10.357, 1.837, 10.442], [0.382, 1.656, 23.151], [1.841, 3.417, 18.273], [2.976, 3.406, 22.066], [9.714, 8.611, 19.516], [8.225, 6.906, 22.043], [2.821, 5.374, 18.199], [1.86, 5.155, 21.77], [5.671, 3.608, 19.433], [7.105, 5.157, 21.758], [9.59, 3.858, 12.98], [4.347, 3.41, 23.539], [6.789, 10.4, 23.576], [5.641, 1.654, 23.162], [8.495, 10.442, 19.909], [2.977, 6.908, 22.063], [0.289, 4.962, 15.712], [8.223, 10.406, 22.042], [1.534, 3.404, 23.587], [4.63, 6.794, 15.928], [2.46, 8.528, 17.97], [8.092, 8.504, 18.323], [5.642, 5.156, 23.159], [9.592, 3.406, 23.518], [0.386, 5.154, 23.153], [9.698, 5.731, 13.768], [6.945, 5.907, 14.29], [8.015, 5.191, 18.276], [4.387, 1.662, 21.581], [4.387, 8.656, 21.579], [6.79, 6.906, 23.574], [1.532, 6.906, 23.58], [3.2, 10.518, 19.754], [7.106, 8.655, 21.755], [9.634, 1.659, 21.561], [1.499, 6.538, 16.142], [8.463, 3.338, 19.873], [9.634, 8.66, 21.563], [0.416, 10.14, 19.262], [5.111, 8.641, 17.488], [5.643, 8.654, 23.158], [7.106, 3.31, 18.08], [6.79, 3.407, 23.576], [0.386, 8.657, 23.15], [3.33, 7.002, 20.01], [2.975, 10.409, 22.062], [4.346, 10.409, 23.534], [0.42, 6.934, 18.937], [1.531, 10.407, 23.583], [1.372, 10.273, 17.38], [8.546, 6.815, 19.986], [4.549, 1.636, 19.36], [4.635, 4.521, 14.278], [9.593, 6.907, 23.517], [4.346, 6.908, 23.539], [3.209, 3.378, 19.91], [4.222, 8.775, 19.33], [7.805, 3.515, 12.281], [4.39, 5.237, 19.542], [8.491, 1.673, 17.962], [9.715, 5.019, 19.428], [8.223, 3.407, 22.043], [9.88, 1.623, 19.435], [1.858, 1.658, 21.768], [9.634, 5.154, 21.565], [5.975, 1.596, 17.922], [1.861, 8.66, 21.77], [4.384, 5.161, 21.58], [0.488, 3.408, 19.845], [9.59, 10.412, 23.516], [7.105, 1.656, 21.764], [0.17, 4.516, 17.671], [7.206, 10.494, 18.18], [8.658, 8.292, 14.404], [7.361, 6.845, 18.419], [1.842, 6.856, 17.792], [8.486, 6.593, 14.747], [5.671, 10.256, 19.545], [7.436, 10.126, 16.25], [5.447, 7.579, 16.709], [4.725, 3.189, 13.975], [9.906, 1.723, 12.024], [10.129, 3.329, 14.729], [0.85, 1.659, 17.998], [8.878, 9.674, 15.453], [2.994, 8.685, 12.655], [4.157, 2.263, 14.832], [-0.237, 9.544, 16.561], [9.246, 0.409, 14.263], [5.65, 5.408, 15.387], [6.119, 4.247, 16.615], [9.605, 0.054, 12.622], [3.503, 2.199, 17.625], [9.215, 6.111, 16.24], [6.736, 7.05, 16.745], [5.401, 2.759, 12.853]]}, "run_times": ["melt and quench of 2 cells with the learned potential PET-MAD, 64 runs (167 atoms): 2,628 to 5,734 s each on 4 vCPUs (AMD EPYC, Intel Xeon).", "r²SCAN relaxation, 127 runs (167 atoms): 89 to 947 s each on 16 vCPUs (AMD EPYC, Intel Xeon).", "HSE06 single point, 4 runs (167 atoms): 550 to 1,149 s each on 16 vCPUs (AMD EPYC, Intel Xeon)."]}